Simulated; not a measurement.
{"formula": "NaCl", "space_group": "Fm-3m", "property": "relaxed structure and ground state", "method": {"name": "PBE", "program": "dft", "in_general": "The crystal is relaxed with density functional theory in a plane-wave PAW code, using PBE, a GGA functional, with spin. DFT starts from a learned potential's guess (PET-MAD or PET-OMat) where that lies near the starting structure, and from the starting structure too where the guess goes far. A few collinear magnetic orders are tried wherever a moment survives, and the relaxation keeps the starting symmetry unless such an order lowers it. All this is at 0 K, for perfectly ordered crystals, without zero-point energy, spin–orbit coupling, a Hubbard U or long-range dispersion forces."}, "structure": {"cell": {"a": 5.696}, "sites": [["Na", "4a", 0, 0, 0], ["Cl", "4b", 0.5, 0.5, 0.5]], "relaxed_in": "PBE", "starting_structure": "a measured one from the Crystallography Open Database", "before_relaxation": {"space_group": "Fm-3m", "cell": {"a": 5.639}, "sites": [["Na", "4a", 0, 0, 0], ["Cl", "4b", 0.5, 0.5, 0.5]]}}, "values": {"volume_Å3_per_atom": 23.1, "density_g_per_cm3": 2.1, "formation_energy_eV_per_atom": -1.847, "band_gap_eV": 5.0, "least_direct_gap_eV": 5.0, "magnetic_order": "none"}, "measured": ["Measured at 295 K: a = 5.639 Å (Jürgens et al., Inorganic Chemistry, 2000; COD 4300180). The relaxed volume is 3.1% larger."], "notes_on_the_results": {"notes": ["Relaxed NaCl: space group Fm-3m, 2 atoms in the primitive cell, 23.10 Å³ per atom, 2.10 g/cm³", "Neighbours: Na has 6 Cl at 2.85 Å [NaCl₆ octahedron]. Cl has 6 Na at 2.85 Å.", "Formation energy: −1.847 eV per atom, from bcc Na (space group Im-3m) and Cl₂ molecules.", "Magnetism: no moments survive from a start with parallel spins.", "Band gap (PBE): 5.00 eV, direct, at Γ."]}, "run_times": {"this_calculation": ["PBE single point, 2 runs (2 atoms): 1 s (6×6×6 k-mesh, spin-polarised) and 1 s (9×9×9 k-mesh) on 4 vCPUs (Intel Xeon).", "PBE relaxation (2 atoms, 6×6×6 k-mesh, 5 steps): 2 s on 4 vCPUs (Intel Xeon).", "PBE single point with band energies, 2 runs (2 atoms, 6×6×6 k-mesh): 1 s (bands at 2 k-points) and 2 s (bands at 51 k-points) on 4 vCPUs (Intel Xeon).", "Together these used 28 vCPU-seconds."]}}